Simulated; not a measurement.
{"formula": "CaAg2Zn4", "space_group": "I4/mmm", "property": "orbital make-up of the electronic states", "method": {"name": "r²SCAN, with Löwdin's projections of the states", "program": "our DFT code", "known_error": "In our tests on 61 crystals, our DFT code and VASP agreed within 0.05 eV on a centre and 1 point on a share nine times in ten, but another choice of orbitals often changes a share by 10 to 60% of itself, and typically moves a centre by 0.1 eV, or by 0.3 for an early metal's d and 0.7 for a metal's p."}, "notes": ["Our DFT code projects the states on free atoms' orbitals, made orthogonal by Löwdin's method, and our own script averages over energy, so counts and shares are approximate.", "A shell's centre is the mean energy of the middle 80% of its filled states, over all its element's atoms, and its marks are the means around their 10% and 90% points. Its count includes its share of the bonds, so a formally empty shell has one too.", "In our tests against measurement (in arXiv:1505.05245 and arXiv:2007.11150), r²SCAN put the d states of Zn and Cd 1.6 to 3.2 eV too high.", "Energies are from the Fermi level, and states are counted down to −12 eV, or −17 for Zn 3d. A shell may have gaps between its marks, so its centre is a mean and needn't be a level. Weight in a distant band can pull a mark far out, and the centre too.", "Densities of states are of both spins, and are converged to about 5%, except beside narrow peaks and in dips. Those at the Fermi level are averaged over about 0.1 eV, so beside a steep edge they take in its tail.", "The empty d shell of Ca is projected on for the shares, and not for the counts.", "The d shell of Ca is wide enough to take in part of the neighbours' states, so its weight at the Fermi level can be too high."], "caution": "Some of these results are doubtful; see the notes after them.", "structure": {"cell": {"a": 6.738, "c": 5.359}, "sites": [["Ca", "2a", 0, 0, 0], ["Ag", "4d", 0, 0.5, 0.25], ["Zn", "8h", 0.313, 0.313, 0]], "relaxed_in": "r²SCAN", "starting_structure": "a calculated one from the Alexandria database"}, "values": {"filled_shells": {"Ag 4d": {"electrons_per_atom": 9.9, "centre_eV": -5.12, "lower_mark_eV": -6.4, "upper_mark_eV": -4.0}, "Zn 3d": {"electrons_per_atom": 10.0, "centre_eV": -7.53, "lower_mark_eV": -8.0, "upper_mark_eV": -7.0}}, "states_at_the_fermi_level_per_eV_per_atom": 0.3, "mean_states_per_eV_per_atom_in_ranges_from_the_fermi_level": {"−1.5 to 0 eV": 0.37, "−0.3 to 0 eV": 0.34, "0 to 0.3 eV": 0.27, "0 to 1.5 eV": 0.23}, "shares_at_the_fermi_level_percent": {"Ca 3d": 23, "Ag 4d": 4, "Zn 3d": 1, "the rest": 72}, "states_at_the_fermi_level_per_eV_per_atom_of_its_element": {"Ca 3d": 0.47, "Ag 4d": 0.045, "Zn 3d": 0.005}}, "ground_state": {"method": "r²SCAN", "program": "our DFT code", "energy_above_hull_meV_per_atom": 41, "magnetic_order": "none"}, "notes_on_the_results": {"notes": ["Within 1.5 eV of the Fermi level the density of states, per eV and atom and averaged over about 0.1 eV, is highest (0.41) at −0.65 eV. Within 1.5 eV of the Fermi level it is lowest (0.18) at +1.35 eV.", "The rest of the states lies in shells that aren't named, such as most elements' outer s, or in no orbital, as between the atoms. At the Fermi level it is so large that the named shells are a poor description. Most metals' empty p shells aren't projected on, so their neighbours' counts and shares take in part of that weight."]}, "run_times": {"this_property": ["Our DFT code, r²SCAN single point with density of states, 2 runs (7 atoms, 9×9×9 k-mesh, 16×16×16 k-mesh for the density of states): 15 to 16 s each on 16 vCPUs (AMD EPYC).", "Of these, the runs added for the analysis of the shells (methods run: r²SCAN) used 4.3 vCPU-minutes.", "Of these, the runs added for the analysis of the Fermi level (methods run: r²SCAN) used 4.0 vCPU-minutes.", "A calculation may also rest on runs that weren't added for it."]}}